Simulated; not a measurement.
{"formula": "CsGe2VBr8", "space_group": "P-3", "property": "refractive index and optical absorption", "method": {"name": "r²SCAN+U+rVV10 by independent particles, moved to HSE06's gap, without excitons, local fields, phonons or spin–orbit coupling", "program": "dft", "known_error": "We have no test on magnets, and in our tests on 54 other crystals with direct gaps over 1.2 eV, it missed the refractive index measured below the gap by 3% on average."}, "notes": ["In a magnet one shift for all transitions is crude, and those within an ion's own shell, which colour many such crystals, are missing.", "HSE06 can hold up moments and open a false gap in a compound that is really a metal, as many with one d electron or a mixed valence are.", "The onsets share the error of HSE06's gap. In our tests on 44 magnetic insulators of 3d metals, HSE06 missed the measured gap, mostly an edge of absorption, by 0.7 eV on average, and was usually too wide.", "The remaining notes are on the crystal's structure and ground state.", "In our tests on five chlorides and bromides, the gap in r²SCAN with a U was up to 1.5 eV too narrow.", "r²SCAN+U+rVV10 can choose the wrong magnetic order, or give one to a crystal that really has none."], "caution": "Some of these results are doubtful; see the notes after them.", "structure": {"cell": {"a": 6.936, "c": 8.929}, "sites": [["Cs", "1a", 0, 0, 0], ["Ge", "2d", "1/3", "2/3", 0.3377], ["V", "1b", 0, 0, 0.5], ["Br", "2d", "1/3", "2/3", 0.0655], ["Br", "6g", 0.0689, 0.3291, 0.6637]], "relaxed_in": "r²SCAN+U+rVV10 (U = 1 eV on V)", "starting_structure": "a calculated one from the Alexandria database"}, "values": {"refractive_index_at_long_wavelengths": 2.11, "electronic_permittivity": 4.45, "refractive_index_at_589_nm": 2.37, "refractive_index_at_589_nm_by_polarisation": {"across c": 2.46, "along c": 2.18}, "birefringence_at_long_wavelengths": 0.071, "birefringence_at_589_nm": 0.32, "abbe_number": null, "onset_of_direct_absorption_at_1_per_μm_eV": 2.15, "onset_above_band_gap_eV": 0.02, "onset_of_direct_absorption_at_10_per_μm_eV": 4.2, "direct_absorption_at_589_nm_per_μm": 0, "efficiency_of_an_ideal_solar_cell_0.5_μm_thick_by_direct_absorption_percent": 14.7}, "ground_state": {"method": "r²SCAN+U+rVV10", "program": "dft", "energy_above_hull_meV_per_atom": 54, "magnetic_order": "antiferromagnetic", "kind_of_order_is_decided_in_this_method": false}, "notes_on_the_results": {"notes": ["Every transition is moved up by 0.96 eV, which makes the least direct gap 2.15 eV, as in HSE06. That is also its band gap, to within 0.02 eV.", "The transition across r²SCAN+U+rVV10's least direct gap is forbidden or nearly so: its Kane energy 2|p|²/m is under 0.01 eV. The first transition at that point whose mean Kane energy is 1 eV or more lies 2.56 eV higher.", "Some polarisation reaches 1 per μm at 2.15 eV, and at 2.30 eV all of them do, a spread of 0.15 eV. By axis, it is first reached at 2.15 eV across c and 2.29 eV along c.", "Up to 9 eV, the mean ε₂, smoothed by 0.1 eV, has peaks of 0.70 at 2.2 eV, 5.4 at 5.2 eV, 4.8 at 5.9 eV and 4.8 at 7.3 eV.", "The mean index doesn't rise from 656 nm to 486, where it is 2.23 and 2.14, so it has no Abbe number.", "Sunlight (AM1.5G) offers 11.8 mA/cm² above the band gap of 2.13 eV, of which a film 500 nm thick on a mirror, with no reflection at its front, absorbs 8.8. With only the radiative loss of a perfect absorber with that gap, a film's efficiency would be 14.7%.", "The order of its spins splits polarisations that the given structure makes alike, so the spread of the onsets is unsure, and the birefringence may owe something to that order.", "The remaining notes are on the crystal's structure and ground state.", "The magnetic order is undecided, since the lowest states are too close to rank with confidence.", "The gap depends on the order: in r²SCAN+U+rVV10 and on the same k-points, another state, with a net moment of 2.0 μB per formula unit, has a gap that is 0.06 eV narrower."]}, "run_times": {"this_property": ["HSE06 single point with band energies (24 atoms, 12 k-points, bands at 9 k-points, spin-polarised): 2.7 min on 32 vCPUs (Intel Xeon).", "r²SCAN+U+rVV10 single point with independent-particle optics (24 atoms, 72 k-points, 245 bands, k·p interpolation between the k-points, spin-polarised): 4.4 min on 16 vCPUs (Intel Xeon).", "r²SCAN+U+rVV10 single point with independent-particle optics (24 atoms, 72 k-points, 1 k-point for the optics, 49 empty bands, spin-polarised): 2.6 min on 16 vCPUs (Intel Xeon).", "Together these used 3.3 vCPU-hours."]}}